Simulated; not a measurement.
{"formula": "Sc3OS", "space_group": "Cmcm", "property": "band gap", "method": {"name": "HSE06, without phonons or spin–orbit coupling", "program": "dft", "known_error": "In our tests HSE06 closed several narrow gaps, of up to 0.3 eV, and an optical one of 0.75 eV. A zero can also be false where the real crystal has a lower symmetry."}, "notes": ["The calculation keeps the crystal's symmetry, so it could miss a gap that needs orbitals or charges to order, or atoms to pair."], "values": {"band_gap_eV": 0.0}, "structure": {"cell": {"a": 3.329, "b": 19.465, "c": 5.064}, "sites": [["Sc", "4c", 0, 0.0415, 0.25], ["Sc", "4c", 0, 0.1941, 0.25], ["Sc", "4c", 0, 0.3977, 0.25], ["O", "4c", 0, 0.6204, 0.25], ["S", "4c", 0, 0.7962, 0.25]], "relaxed_in": "r²SCAN", "starting_structure": "a calculated one from the Alexandria database"}, "ground_state": {"method": "r²SCAN", "program": "dft", "energy_above_hull_meV_per_atom": 77, "band_gap_eV": 0.0, "magnetic_order": "none"}, "run_times": {"this_property": ["HSE06 single point with band energies (10 atoms, 120 k-points, bands at 10 k-points): 24 s on 16 vCPUs (AMD EPYC)."]}}